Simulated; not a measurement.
{"formula": "C6H14Cl3N2NaO8", "space_group": "P-1", "property": "band gap under pressure", "method": {"name": "r²SCAN+rVV10, from cells of slightly less and more volume with the shape and atoms relaxed, at 0 K", "program": "dft", "known_error": "In our tests of r²SCAN on nine mostly stiff crystals without moments, the gap's dE/d ln V was on average 1.0 eV from the measured one and its dE/dP 7 meV per GPa, though a soft crystal's error per GPa can be many times that."}, "notes": ["Its molecules, chains or layers are only weakly bound to one another, so the modulus, and any slope per GPa, is rough.", "The remaining notes are on the crystal's structure and ground state.", "The gap in r²SCAN+rVV10 is typically 20 to 30% too narrow, by our tests."], "caution": "Some of these results are doubtful; see the notes after them.", "values": {"gap_slope_with_pressure_meV_per_GPa": 29.7, "gap_slope_with_log_volume_eV": -0.58, "least_direct_gap_slope_with_log_volume_eV": -0.08, "hydrostatic_bulk_modulus_GPa": 19.6}, "structure": {"cell": {"a": 6.44, "b": 8.383, "c": 13.56, "alpha": 78.86, "beta": 80.05, "gamma": 89.18}, "sites": [["Na", "2i", 0.2445, 0.4277, 0.0165], ["C", "2i", 0.2515, 0.5769, 0.5029], ["C", "2i", 0.2635, 0.4386, 0.457], ["C", "2i", 0.2794, 0.727, 0.4335], ["C", "2i", 0.3015, 0.4575, 0.3514], ["C", "2i", 0.3159, 0.7328, 0.33], ["C", "2i", 0.339, 0.8941, 0.2564], ["O", "2i", 0.0806, 0.5348, 0.8779], ["O", "2i", 0.142, 0.2756, 0.7789], ["O", "2i", 0.1444, 0.1552, 0.0538], ["O", "2i", 0.1757, 0.8249, 0.7344], ["O", "2i", 0.1709, 0.9554, 0.2326], ["O", "2i", 0.268, 0.8973, 0.963], ["O", "2i", 0.4227, 0.6256, 0.0726], ["O", "2i", 0.4775, 0.0484, 0.7761], ["N", "2i", 0.215, 0.5673, 0.604], ["N", "2i", 0.3283, 0.5999, 0.2881], ["H", "2i", 0.0283, 0.2037, 0.7735], ["H", "2i", 0.0586, 0.8982, 0.7287], ["H", "2i", 0.0978, 0.4458, 0.84], ["H", "2i", 0.1211, 0.6351, 0.8285], ["H", "2i", 0.1626, 0.0965, 0.1217], ["H", "2i", 0.1284, 0.8702, 0.9494], ["H", "2i", 0.2025, 0.0776, 0.0108], ["H", "2i", 0.1949, 0.4578, 0.6527], ["H", "2i", 0.2082, 0.6701, 0.6337], ["H", "2i", 0.266, 0.2072, 0.7782], ["H", "2i", 0.2964, 0.893, 0.7343], ["H", "2i", 0.3577, 0.9345, 0.8966], ["H", "2i", 0.3683, 0.7293, 0.0408], ["H", "2i", 0.389, 0.6185, 0.1468], ["Cl", "2i", 0.2295, 0.251, 0.5354], ["Cl", "2i", 0.2644, 0.9053, 0.4785], ["Cl", "2i", 0.3158, 0.2886, 0.2949]], "relaxed_in": "r²SCAN+rVV10", "starting_structure": "a measured one from the Crystallography Open Database"}, "ground_state": {"method": "r²SCAN+rVV10", "program": "dft", "energy_above_hull_meV_per_atom": 167, "band_gap_eV": 3.64, "magnetic_order": "none"}, "notes_on_the_results": {"notes": ["With 2% less and more volume (steps of 0.02 in ln V), and the shape and atoms relaxed, the pressure changes by +0.41 and −0.37 GPa, which is a bulk modulus of 19.6 GPa. Each 1% of volume changes a by 0.40%, b by 0.19% and c by 0.47%, and the angles too.", "The r²SCAN+rVV10 gap changes by +14 meV when squeezed and by −9 meV when stretched, so dE/d ln V is −0.58 eV and dE/dP is 29.7 meV per GPa.", "The least direct gap changes by +1 meV when squeezed and by −2 meV when stretched, so its dE/d ln V is −0.08 eV and its dE/dP is 4.1 meV per GPa.", "A slope of under 1 eV in the volume is within the method's error, so even its sign is unsure."]}, "run_times": {"this_property": ["r²SCAN+rVV10 relaxation in a fixed cell, 11 runs (68 atoms, 72 k-points): from 34 s (1 step) to 1.9 min (8 steps) on 16 vCPUs (AMD EPYC), summing to 15 min.", "r²SCAN+rVV10 single point with band energies, 3 runs (68 atoms, 18 k-points): from 23 s (bands at 36 k-points) to 28 s (bands at 38 k-points) on 16 vCPUs (AMD EPYC), summing to 75 s.", "Together these used 4.5 vCPU-hours."]}}